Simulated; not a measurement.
{"formula": "C3H8CaNO7P", "space_group": "P2_1", "property": "piezoelectric response", "method": {"name": "r²SCAN+rVV10, from the Berry phases and stresses of strained cells, the Born charges and the vibrations at Γ, at 0 K, with the response to a field in r²SCAN", "program": "dft", "known_error": "In our tests of r²SCAN on three crystals like wurtzite, d₃₃ was 2 to 20% from the measured one, and a soft crystal's coefficients, or those whose electrons' and atoms' parts largely cancel, can be much further off."}, "notes": ["The H nuclei's zero-point motion is left out, and can change the response greatly where a hydrogen bond is short or a group of atoms turns easily.", "The coefficients are the independent ones of one domain, in Voigt's notation, with x along a and y in the plane of a and b. e is for a held strain, and d for a free crystal. Both change sign in the inverted crystal.", "The remaining notes are on the crystal's structure and ground state.", "The gap in r²SCAN+rVV10 is typically 20 to 30% too narrow, by our tests."], "caution": "Some of these results are doubtful; see the notes after them.", "structure": {"cell": {"a": 5.49, "b": 12.517, "c": 5.684, "beta": 104.91}, "sites": [["Ca", "2a", 0.0508, -0.0031, 0.0412], ["C", "2a", 0.1359, 0.2407, 0.8341], ["C", "2a", 0.2191, 0.207, 0.6104], ["C", "2a", 0.4935, 0.7141, 0.3301], ["P", "2a", 0.367, 0.5508, 0.5766], ["O", "2a", 0.0513, 0.3326, 0.8406], ["O", "2a", 0.1659, 0.1728, 0.0028], ["O", "2a", 0.1805, 0.5026, 0.3567], ["O", "2a", 0.2754, 0.5518, 0.8062], ["O", "2a", 0.3617, 0.9298, 0.8511], ["O", "2a", 0.3738, 0.0002, 0.3904], ["O", "2a", 0.3921, 0.6784, 0.5245], ["N", "2a", 0.0943, 0.2749, 0.3998], ["H", "2a", 0.0973, 0.7713, 0.6231], ["H", "2a", 0.1309, 0.2431, 0.2411], ["H", "2a", 0.1591, 0.125, 0.5643], ["H", "2a", 0.1466, 0.3548, 0.4194], ["H", "2a", 0.3622, 0.9512, 0.6845], ["H", "2a", 0.434, 0.7972, 0.2963], ["H", "2a", 0.417, 0.6678, 0.1638], ["H", "2a", 0.5106, 0.9636, 0.9568]], "relaxed_in": "r²SCAN+rVV10", "starting_structure": "a measured one from the Crystallography Open Database"}, "values": {"largest_longitudinal_e_C_per_m2": null, "largest_longitudinal_d_pC_per_N": null, "largest_shear_d_pC_per_N": null, "size_of_hydrostatic_d_pC_per_N": null, "largest_longitudinal_g_mV_m_per_N": null, "largest_thickness_coupling_k2_percent": null, "largest_shear_thickness_coupling_k2_percent": null, "largest_clamped_film_e31f_C_per_m2": null, "largest_harvesting_figure_GPa": null, "e_C_per_m2": null, "d_pC_per_N": null}, "ground_state": {"method": "r²SCAN+rVV10", "program": "dft", "energy_above_hull_meV_per_atom": 98, "magnetic_order": "none"}, "notes_on_the_results": {"notes": ["The numbers that follow are only as calculated, and are too unsure to count as results. A small error in the forces would change the coefficients e by more than a quarter, mostly through the vibration at 45 cm⁻¹. That vibration's kinetic energy is 52% O, 21% Ca and 16% P.", "Piezoelectric stress coefficients, with x along a and y in the plane of a and b: e₁₄ = −0.01, e₁₆ = −0.05, e₂₁ = −0.01, e₂₂ = −0.01, e₂₃ = −0.24, e₂₅ = 0.06, e₃₄ = −0.05 and e₃₆ = 0.06 C/m². Strain coefficients, for a free crystal, as calculated but too unsure to count: d₁₄ = −1.6, d₁₆ = −3.7, d₂₁ = 0.8, d₂₂ = 0.6, d₂₃ = −2.7, d₂₅ = 1.9, d₃₄ = −1.9 and d₃₆ = 3.3 pC/N.", "Elastic constants, with the atoms free and no field: C₁₁ = 65.1, C₁₂ = 18.7, C₁₃ = 25.6, C₂₂ = 53.8, C₂₃ = 21.2, C₃₃ = 101, C₄₄ = 17.9, C₅₅ = 33.3, C₆₆ = 15.4, C₁₅ = −3.3, C₂₅ = −1.1, C₃₅ = 1.1 and C₄₆ = −4.8 GPa.", "The longitudinal e is largest in size along (x, y, z) = (−0.29, 0.58, 0.76), at −0.15 C/m². Of that, +0.05 comes from the electrons with the atoms held, and −0.20 from the atoms' shifts.", "A plate's most nearly longitudinal thickness vibration has a coupling k² of up to 0.6%, with the plate's normal along (x, y, z) = (−0.21, 0.67, 0.71). Along it, the static permittivity with the cell held is 5.7, and the stiffness against stretching is 71 GPa. A shear thickness vibration's k² is up to 0.6%, with the normal along (x, y, z) = (−0.03, 0.90, 0.44). Its motion is along (x, y, z) = (−0.31, −0.57, 0.76), with an e of 0.09 C/m² in size and a stiffness at zero field of 24.1 GPa. The static permittivity along that normal is 6.1.", "In a film that its substrate holds in the plane, the transverse coefficient e₃₁,f, which is the charge on its faces for a stretch in the plane, is up to 0.25 C/m² in size, with the film's normal along b. With that normal, e₃₁,f is −0.25 C/m² for a stretch along (x, y, z) = (−0.23, 0.00, 0.97), against +0.01 for one across that. Of the −0.25, +0.21 comes from the electrons with the atoms held, and −0.46 from the atoms' shifts. The harvesting figure e₃₁,f²/ε is up to 1.1 GPa, with the normal along b, where the film's relative permittivity is 6.4.", "The strain coefficients d are too unsure to count one by one, since together they would change by more than a quarter with C₁₁, C₂₂, … C₆₆ each 1 GPa stiffer and the vibrations stiffer by their likely error. Most of that change comes from the vibrations, the lowest of which is at 45 cm⁻¹. The largest longitudinal d is less sensitive, and is 2.1 pC/N in size, with the field along (x, y, z) = (−0.44, 0.55, 0.71). A plate's largest voltage coefficient g is less sensitive, and is 41.6 mV m/N in size, with the field along (x, y, z) = (−0.41, 0.53, 0.74). The largest shear coefficient is less sensitive, and is 4.3 pC/N in size, with the field along (x, y, z) = (0.57, 0.82, −0.05). The hydrostatic coefficient is too unsure to count as a result, since a small error in the forces would change it by more than a quarter. For a field along the polar axis, in whichever sense gives the larger result, the least of the three principal strain coefficients is −1.1 pC/N.", "Those oversensitive figures came out as follows: the hydrostatic coefficient 1.2 pC/N."]}, "run_times": {"this_property": ["r²SCAN+rVV10 finite-difference Γ-point phonons with their ground state (42 atoms, 24 k-points): 5.4 min on 16 vCPUs (AMD EPYC).", "r²SCAN DFPT permittivity and Born charges with their ground state (42 atoms, 24 k-points, further k-points of its own for the field's response): 12 s on 16 vCPUs (AMD EPYC).", "r²SCAN+rVV10 single point with Berry-phase polarisation, 9 runs (42 atoms, 50 k-points): 8 to 9 s each on 16 vCPUs (AMD EPYC), summing to 75 s.", "Together these used 1.8 vCPU-hours."]}}